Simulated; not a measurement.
{"formula": "LaFeSiN", "space_group": "P4/nmm", "property": "electric field gradients and quadrupole couplings", "method": {"name": "r²SCAN", "program": "dft", "known_error": "In our tests on 74 crystals, none a known magnet or with a U, 83 quadrupole couplings lay typically 10% from the measured ones, but small ones can be far off, and in four salts with nearly degenerate d orbitals Fe's Mössbauer splittings were mostly 1.6 to 3 times too large."}, "notes": ["The gradients are for atoms at rest. Vzz is the tensor's principal value of largest size. A coupling is the size of eQVzz/h, for the isotope's tabulated quadrupole moment Q (Stone, IAEA, INDC(NDS)-0833, 2021).", "The gradients are those of the magnetic state, whose order, uneven filling of the orbitals or slight distortion can give a site a gradient or an asymmetry that the structure's symmetry forbids. Where it makes a site's atoms differ, the largest is given. An NQR line leaves out the hyperfine field of that order, which would split it.", "The remaining notes are on the crystal's structure and ground state.", "r²SCAN can give a metal moments that are too large, or that the real one lacks, and can choose the wrong order."], "caution": "Some of these results are doubtful; see the notes after them.", "structure": {"origin_choice": 2, "cell": {"a": 3.797, "c": 8.634}, "sites": [["La", "2c", 0.25, 0.25, 0.3436], ["Fe", "2a", 0.75, 0.25, 0], ["Si", "2c", 0.25, 0.25, 0.839], ["N", "2c", 0.25, 0.25, 0.6336]], "relaxed_in": "r²SCAN", "starting_structure": "a guess, made by putting other elements into another crystal's structure, and relaxing or resizing it with learned potentials"}, "values": {"sites": {"La": {"Vzz_1e21_V_per_m2": -4.14, "asymmetry": 0.0, "isotope": "139La", "quadrupole_coupling_size_MHz": 20.6, "highest_NQR_line_MHz": 4.42}, "Fe": {"Vzz_1e21_V_per_m2": -3.75, "asymmetry": 0.0}, "Si": {"Vzz_1e21_V_per_m2": -0.97, "asymmetry": 0.0}, "N": {"Vzz_1e21_V_per_m2": 0.34, "asymmetry": 0.0, "Vzz_axis": "along c (towards a neighbouring Si)", "isotope": "14N", "quadrupole_coupling_size_MHz": 0.17, "highest_NQR_line_MHz": 0.127}}}, "ground_state": {"method": "r²SCAN", "program": "dft", "energy_above_hull_meV_per_atom": 0, "magnetic_order": "ferromagnetic"}, "notes_on_the_results": {"notes": ["By Löwdin's projections, N's p orbital along the axis of Vzz holds 1.38 electrons, and the two across it 1.43 each on average. These counts move charge from anions to cations, so they compare only between sites with like neighbours, and to about 0.03 electron. In our tests an imbalance of under 0.2 electron followed the gradient poorly.", "At La, Fe and Si, a coarser mesh of k-points may change the gradient by up to a quarter, or by 0.04 × 10²¹ V/m² where it is small."]}, "run_times": {"this_property": ["r²SCAN single point with electric field gradients, 2 runs (8 atoms, spin-polarised): 28 s (1,440 k-points) and 42 s (3,150 k-points) on 16 vCPUs (AMD EPYC).", "r²SCAN single point (8 atoms, 648 k-points, spin-polarised): 45 s on 4 vCPUs (AMD EPYC).", "Together these used 22 vCPU-minutes."]}}